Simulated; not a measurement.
{"series": "Binding of NH₃, to give M(III) with 6 × ammonia, at a net charge of +3", "what_changes": "the element M", "about": "These values are gathered from the members' own records, and the series may have further members that aren't given here. A pair of members is compared in the methods that have both. The methods disagree on it if two put it in opposite orders, each by more than any stated margin, and it's otherwise too close to tell if one is within that margin. Signs are counted likewise. A percentage is null where the mean size is within the margin. Agreement between methods doesn't show that they're right.", "quantities": [{"quantity": "log₁₀ K of binding, with 12 outer waters", "methods_and_checks": ["Single points in def2-TZVPD and SMD water, with any CCSD(T) in a local approximation (DLPNO) and near its basis limit, on B3LYP-D4's structures and vibrations of the lowest forms that a learned potential proposed, at 25 °C. Any CCSD(T) has ωB97M-V's outer waters. All methods share their arrangements, which scatter by about 6 kJ/mol a solute, so small differences between members may be chance. Against 553 binding constants that were measured, or follow from measured constants, ωB97M-V's values with 12 outer waters were 2.5 powers of ten off on average (50% of their mean size), with a mean error of +1.8. The other methods' average misses were: PBE0-D3(BJ) 3.3, r²SCAN-D4 2.9, CCSD(T) 2.5 (on 131). Between like-charged cases that differ only in the ion or the ligand, the 2741 changes were off by 67% of their measured mean size, and 92% of the 1754 of a power of ten or more had the right sign. Within one oxidation state, the 2708 changes were off by 67% of their measured mean size, and 92% of the 1736 of a power of ten or more had the right sign. The check of ωB97M-V, whose marks were 2 powers of ten, 50% and 85%, was missed."], "members": [{"member": "Cr", "note": "[Cr(NH₃)₅(H₂O)]³⁺ + NH₃ ⇌ [Cr(NH₃)₆]³⁺ + H₂O.", "ωB97M-V": 3.1, "PBE0-D3(BJ)": 2.4, "r²SCAN-D4": 1.6}, {"member": "Fe", "note": "[Fe(NH₃)₅(H₂O)]³⁺ + NH₃ ⇌ [Fe(NH₃)₆]³⁺ + H₂O.", "ωB97M-V": 3.2, "PBE0-D3(BJ)": 3.5, "r²SCAN-D4": 2.2}, {"member": "Co", "note": "[Co(NH₃)₅(H₂O)]³⁺ + NH₃ ⇌ [Co(NH₃)₆]³⁺ + H₂O.", "ωB97M-V": 5.9, "PBE0-D3(BJ)": 6.6, "r²SCAN-D4": 5.8, "CCSD(T)": 6.4}, {"member": "Ga", "note": "[Ga(NH₃)₅(H₂O)]³⁺ + NH₃ ⇌ [Ga(NH₃)₆]³⁺ + H₂O.", "ωB97M-V": 3.0, "PBE0-D3(BJ)": 2.2, "r²SCAN-D4": 1.9, "CCSD(T)": 3.1}, {"member": "Ru", "note": "[Ru(NH₃)₅(H₂O)]³⁺ + NH₃ ⇌ [Ru(NH₃)₆]³⁺ + H₂O.", "ωB97M-V": 6.1, "PBE0-D3(BJ)": 6.3, "r²SCAN-D4": 4.6}, {"member": "Rh", "note": "[Rh(NH₃)₅(H₂O)]³⁺ + NH₃ ⇌ [Rh(NH₃)₆]³⁺ + H₂O.", "ωB97M-V": 6.6, "PBE0-D3(BJ)": 6.6, "r²SCAN-D4": 6.1, "CCSD(T)": 7.2}, {"member": "In", "note": "[In(NH₃)₅(H₂O)]³⁺ + NH₃ ⇌ [In(NH₃)₆]³⁺ + H₂O.", "ωB97M-V": 1.8, "PBE0-D3(BJ)": 1.2, "r²SCAN-D4": 1.3, "CCSD(T)": 1.9}, {"member": "Ir", "note": "[Ir(NH₃)₅(H₂O)]³⁺ + NH₃ ⇌ [Ir(NH₃)₆]³⁺ + H₂O.", "ωB97M-V": 7.6, "PBE0-D3(BJ)": 8.0, "r²SCAN-D4": 6.4, "CCSD(T)": 8.4}, {"member": "Bi", "note": "[Bi(NH₃)₅(H₂O)₃]³⁺ + NH₃ ⇌ [Bi(NH₃)₆(H₂O)₂]³⁺ + H₂O.", "ωB97M-V": 1.7, "PBE0-D3(BJ)": 1.4, "r²SCAN-D4": 0.8}], "agreement": {"margin": 0.5, "all methods": {"on_each_member's_sign": {"agree": 9, "disagree": 0}, "on_each_pair's_order": {"agree": 27, "disagree": 0, "too_close_to_tell": 9}}, "PBE0-D3(BJ) against ωB97M-V": {"on_each_member's_sign": {"agree": 9, "disagree": 0}, "on_each_pair's_order": {"agree": 29, "disagree": 0, "too_close_to_tell": 7}, "mean_difference": -0.0889, "mean_absolute_difference_as_percent_of_the_mean_size": 10.3, "mean_absolute_difference_in_changes_between_members_as_percent_of_their_mean_size": 24.7}, "r²SCAN-D4 against ωB97M-V": {"on_each_member's_sign": {"agree": 9, "disagree": 0}, "on_each_pair's_order": {"agree": 27, "disagree": 0, "too_close_to_tell": 9}, "mean_difference": -0.922, "mean_absolute_difference_as_percent_of_the_mean_size": 21.3, "mean_absolute_difference_in_changes_between_members_as_percent_of_their_mean_size": 21.7}, "CCSD(T) against ωB97M-V": {"on_each_member's_sign": {"agree": 5, "disagree": 0}, "on_each_pair's_order": {"agree": 10, "disagree": 0}, "mean_difference": 0.42, "mean_absolute_difference_as_percent_of_the_mean_size": 8.4, "mean_absolute_difference_in_changes_between_members_as_percent_of_their_mean_size": 12.5}}}, {"quantity": "log₁₀ K of binding, with no outer waters", "methods_and_checks": ["Single points in def2-TZVPD and SMD water, with any CCSD(T) in a local approximation (DLPNO) and near its basis limit, on B3LYP-D4's structures and vibrations of the lowest forms that a learned potential proposed, at 25 °C. Each species' form was chosen by ωB97M-V, allowing for outer waters, and so needn't be its lowest without them, or in another method. Against 553 binding constants that were measured, or follow from measured constants, ωB97M-V's values with no outer waters were 9.3 powers of ten off on average (185% of their mean size), with a mean error of +9.3. The other methods' average misses were: PBE0-D3(BJ) 10.0, r²SCAN-D4 10.1, LC-ωPBE-D3(BJ) 10.4, CCSD(T) 9.1 (on 188). Between like-charged cases that differ only in the ion or the ligand, the 2741 changes were off by 121% of their measured mean size, and 93% of the 1754 of a power of ten or more had the right sign. Within one oxidation state, the 2708 changes were off by 120% of their measured mean size, and 93% of the 1736 of a power of ten or more had the right sign. The check of ωB97M-V, whose marks were 2 powers of ten, 50% and 85%, was missed."], "members": [{"member": "Cr", "note": "[Cr(NH₃)₅(H₂O)]³⁺ + NH₃ ⇌ [Cr(NH₃)₆]³⁺ + H₂O.", "ωB97M-V": 4.7, "PBE0-D3(BJ)": 5.5, "r²SCAN-D4": 4.9, "LC-ωPBE-D3(BJ)": 5.8}, {"member": "Fe", "note": "[Fe(NH₃)₅(H₂O)]³⁺ + NH₃ ⇌ [Fe(NH₃)₆]³⁺ + H₂O.", "ωB97M-V": 6.3, "PBE0-D3(BJ)": 7.1, "r²SCAN-D4": 6.5, "LC-ωPBE-D3(BJ)": 7.5}, {"member": "Co", "note": "[Co(NH₃)₅(H₂O)]³⁺ + NH₃ ⇌ [Co(NH₃)₆]³⁺ + H₂O.", "ωB97M-V": 8.1, "PBE0-D3(BJ)": 9.0, "r²SCAN-D4": 8.4, "LC-ωPBE-D3(BJ)": 9.4, "CCSD(T)": 8.6}, {"member": "Ga", "note": "[Ga(NH₃)₅(H₂O)]³⁺ + NH₃ ⇌ [Ga(NH₃)₆]³⁺ + H₂O.", "ωB97M-V": 4.1, "PBE0-D3(BJ)": 4.9, "r²SCAN-D4": 4.4, "LC-ωPBE-D3(BJ)": 5.0, "CCSD(T)": 4.2}, {"member": "Ru", "note": "[Ru(NH₃)₅(H₂O)]³⁺ + NH₃ ⇌ [Ru(NH₃)₆]³⁺ + H₂O.", "ωB97M-V": 7.6, "PBE0-D3(BJ)": 8.6, "r²SCAN-D4": 7.7, "LC-ωPBE-D3(BJ)": 8.6}, {"member": "Rh", "note": "[Rh(NH₃)₅(H₂O)]³⁺ + NH₃ ⇌ [Rh(NH₃)₆]³⁺ + H₂O.", "ωB97M-V": 9.4, "PBE0-D3(BJ)": 10.5, "r²SCAN-D4": 9.8, "LC-ωPBE-D3(BJ)": 10.6, "CCSD(T)": 10.1}, {"member": "In", "note": "[In(NH₃)₅(H₂O)]³⁺ + NH₃ ⇌ [In(NH₃)₆]³⁺ + H₂O.", "ωB97M-V": 4.3, "PBE0-D3(BJ)": 5.0, "r²SCAN-D4": 4.4, "LC-ωPBE-D3(BJ)": 5.1, "CCSD(T)": 4.4}, {"member": "Ir", "note": "[Ir(NH₃)₅(H₂O)]³⁺ + NH₃ ⇌ [Ir(NH₃)₆]³⁺ + H₂O.", "ωB97M-V": 11.1, "PBE0-D3(BJ)": 12.3, "r²SCAN-D4": 11.4, "LC-ωPBE-D3(BJ)": 12.3, "CCSD(T)": 12.0}, {"member": "Bi", "note": "[Bi(NH₃)₅(H₂O)₂]³⁺ + NH₃ ⇌ [Bi(NH₃)₆(H₂O)]³⁺ + H₂O.", "ωB97M-V": 0.8, "PBE0-D3(BJ)": 1.9, "r²SCAN-D4": 1.5, "LC-ωPBE-D3(BJ)": 1.5, "CCSD(T)": 1.2}], "agreement": {"margin": 0.5, "all methods": {"on_each_member's_sign": {"agree": 9, "disagree": 0}, "on_each_pair's_order": {"agree": 32, "disagree": 0, "too_close_to_tell": 4}}, "PBE0-D3(BJ) against ωB97M-V": {"on_each_member's_sign": {"agree": 9, "disagree": 0}, "on_each_pair's_order": {"agree": 33, "disagree": 0, "too_close_to_tell": 3}, "mean_difference": 0.933, "mean_absolute_difference_as_percent_of_the_mean_size": 14.9, "mean_absolute_difference_in_changes_between_members_as_percent_of_their_mean_size": 5.5}, "r²SCAN-D4 against ωB97M-V": {"on_each_member's_sign": {"agree": 9, "disagree": 0}, "on_each_pair's_order": {"agree": 32, "disagree": 0, "too_close_to_tell": 4}, "mean_difference": 0.289, "mean_absolute_difference_as_percent_of_the_mean_size": 4.6, "mean_absolute_difference_in_changes_between_members_as_percent_of_their_mean_size": 5.3}, "LC-ωPBE-D3(BJ) against ωB97M-V": {"on_each_member's_sign": {"agree": 9, "disagree": 0}, "on_each_pair's_order": {"agree": 33, "disagree": 0, "too_close_to_tell": 3}, "mean_difference": 1.04, "mean_absolute_difference_as_percent_of_the_mean_size": 16.7, "mean_absolute_difference_in_changes_between_members_as_percent_of_their_mean_size": 6.5}, "CCSD(T) against ωB97M-V": {"on_each_member's_sign": {"agree": 6, "disagree": 0}, "on_each_pair's_order": {"agree": 14, "disagree": 0, "too_close_to_tell": 1}, "mean_difference": 0.45, "mean_absolute_difference_as_percent_of_the_mean_size": 7.1, "mean_absolute_difference_in_changes_between_members_as_percent_of_their_mean_size": 8.3}}}, {"quantity": "the product's shortest bond from the centre to that ligand, in Å", "methods_and_checks": ["B3LYP-D4 in C-PCM water, with no outer waters. Each species' form was chosen by ωB97M-V, allowing for outer waters, and so needn't be its lowest without them, or in another method."], "members": [{"member": "Cr", "note": "In [Cr(NH₃)₆]³⁺.", "B3LYP-D4": 2.09}, {"member": "Fe", "note": "In [Fe(NH₃)₆]³⁺.", "B3LYP-D4": 2.007}, {"member": "Co", "note": "In [Co(NH₃)₆]³⁺.", "B3LYP-D4": 1.976}, {"member": "Ga", "note": "In [Ga(NH₃)₆]³⁺.", "B3LYP-D4": 2.103}, {"member": "Ru", "note": "In [Ru(NH₃)₆]³⁺.", "B3LYP-D4": 2.118}, {"member": "Rh", "note": "In [Rh(NH₃)₆]³⁺.", "B3LYP-D4": 2.087}, {"member": "In", "note": "In [In(NH₃)₆]³⁺.", "B3LYP-D4": 2.29}, {"member": "Ir", "note": "In [Ir(NH₃)₆]³⁺.", "B3LYP-D4": 2.104}, {"member": "Bi", "note": "In [Bi(NH₃)₆(H₂O)]³⁺.", "B3LYP-D4": 2.486}]}]}